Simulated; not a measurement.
{"formula": "BaLaMnS4", "space_group": "Cmcm", "property": "electric field gradients and quadrupole couplings", "method": {"name": "r²SCAN", "program": "dft", "known_error": "In our tests on 74 crystals, none a known magnet or with a U, 83 quadrupole couplings lay typically 10% from the measured ones, but small ones can be far off, and in four salts with nearly degenerate d orbitals Fe's Mössbauer splittings were mostly 1.6 to 3 times too large."}, "notes": ["The gradients are for atoms at rest. Vzz is the tensor's principal value of largest size. A coupling is the size of eQVzz/h, for the isotope's tabulated quadrupole moment Q (Stone, IAEA, INDC(NDS)-0833, 2021). A site's number counts its element's sites in the structure's order.", "The gradients are those of the magnetic state, whose order, uneven filling of the orbitals or slight distortion can give a site a gradient or an asymmetry that the structure's symmetry forbids. Where it makes a site's atoms differ, the largest is given. An NQR line leaves out the hyperfine field of that order, which would split it.", "The remaining notes are on the crystal's structure and ground state.", "Without a U, r²SCAN can turn an insulating sulfide or selenide with moments into a metal, as r²SCAN did GaV₄S₈ in our tests, though most such metals had no gap in HSE06 either.", "r²SCAN can give a metal moments that are too large, or that the real one lacks, and can choose the wrong order."], "caution": "Some of these results are doubtful; see the notes after them.", "structure": {"cell": {"a": 6.584, "b": 15.233, "c": 6.623}, "sites": [["Ba", "4c", 0, 0.1067, 0.25], ["La", "4c", 0, 0.3829, 0.25], ["Mn", "4c", 0, 0.7529, 0.25], ["S", "4c", 0, 0.5715, 0.25], ["S", "4c", 0, 0.9097, 0.25], ["S", "8d", 0.25, 0.25, 0]], "relaxed_in": "r²SCAN", "starting_structure": "a calculated one from the Alexandria database"}, "values": {"sites": {"Ba": {"Vzz_1e21_V_per_m2": -2.31, "asymmetry": 0.06, "isotope": "137Ba", "quadrupole_coupling_size_MHz": 13.2, "highest_NQR_line_MHz": 6.61}, "La": {"Vzz_1e21_V_per_m2": -9.15, "asymmetry": 0.18, "isotope": "139La", "quadrupole_coupling_size_MHz": 45.6, "highest_NQR_line_MHz": 9.73}, "Mn": {"Vzz_1e21_V_per_m2": 2.13, "asymmetry": 0.07, "Vzz_axis": "along b (towards a neighbouring S)", "isotope": "55Mn", "quadrupole_coupling_size_MHz": 17.0, "highest_NQR_line_MHz": 5.09}, "S1": {"Vzz_1e21_V_per_m2": -3.48, "asymmetry": 0.44, "isotope": "33S", "quadrupole_coupling_size_MHz": 5.84, "highest_NQR_line_MHz": 3.01}, "S2": {"Vzz_1e21_V_per_m2": 5.5, "asymmetry": 0.96, "isotope": "33S", "quadrupole_coupling_size_MHz": 9.23, "highest_NQR_line_MHz": 5.27}, "S3": {"Vzz_1e21_V_per_m2": 7.89, "asymmetry": 0.75, "isotope": "33S", "quadrupole_coupling_size_MHz": 13.2, "highest_NQR_line_MHz": 7.21}}}, "ground_state": {"method": "r²SCAN", "program": "dft", "energy_above_hull_meV_per_atom": 68, "magnetic_order": "ferromagnetic"}, "notes_on_the_results": {"notes": ["At Mn, a coarser mesh of k-points changes the gradient by 8%.", "By Löwdin's projections, Mn's d orbitals hold 5.39 electrons, and dxy + dx²−y² − (dxz + dyz)/2 − dz² is −0.01, with z along the axis of Vzz. These counts move charge from anions to cations, so they compare only between sites with like neighbours, and to about 0.03 electron. A positive imbalance makes Vzz more positive, but uneven p orbitals, which aren't counted, often outweigh it.", "At Ba, La, S1, S2 and S3, a coarser mesh of k-points may change the gradient by up to a quarter, or by 0.04 × 10²¹ V/m² where it is small.", "Where the asymmetry is near 1, Vzz's sign and axis say little."]}, "run_times": {"this_property": ["r²SCAN single point with electric field gradients, 2 runs (14 atoms, spin-polarised): 46 s (288 k-points) and 74 s (640 k-points) on 16 vCPUs (AMD EPYC).", "r²SCAN single point (14 atoms, 288 k-points, spin-polarised): 55 s on 16 vCPUs (AMD EPYC).", "Together these used 47 vCPU-minutes."]}}